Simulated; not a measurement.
{"formula": "Sr5Au3", "space_group": "I4/mcm", "property": "plasma frequency and Fermi velocity", "method": {"name": "r²SCAN", "program": "The DFT code and BoltzTraP2 26.3.1", "known_error": "In our tests on 28 metals, its plasma frequencies missed the measured ones by 13% in the median and were mostly too high, most of all in the magnets Fe and FeSn, at 1.7 and 2.6 times the measured."}, "notes": ["BoltzTraP2 interpolated the bands from 657 irreducible k-points. The sums over the Fermi surface are at 300 K, without spin–orbit coupling. The plasma frequency is Drude's, unscreened. All electrons are taken to have one mean free path λ, which isn't calculated. Correlations that make electrons heavier are left out."], "values": {"plasma_frequency_eV": 2.25, "rms_fermi_velocity_1e5_m_per_s": 3.44, "resistivity_times_mean_free_path_1e-16_ohm_m2": 36.3, "lowest_plasma_frequency_eV": 2.08, "highest_plasma_frequency_eV": 2.33, "resistivity_times_mean_free_path_along_best_axis_1e-16_ohm_m2": 34.0, "resistivity_times_mean_free_path_along_worst_axis_1e-16_ohm_m2": 42.1}, "structure": {"cell": {"a": 8.246, "c": 15.692}, "sites": [["Sr", "4c", 0, 0, 0], ["Sr", "16l", 0.1716, 0.6716, 0.1428], ["Au", "4a", 0, 0, 0.25], ["Au", "8h", 0.3756, 0.8756, 0]], "relaxed_in": "r²SCAN", "starting_structure": "a calculated one from the Alexandria database"}, "ground_state": {"method": "r²SCAN", "program": "dft", "energy_above_hull_meV_per_atom": 11, "magnetic_order": "none"}, "notes_on_the_results": {"notes": ["The plasma frequency is 2.33 eV in the ab plane and 2.08 along c, with a root mean square of 2.25. On their own k-mesh, these sums have 0.54 states per eV and atom at the Fermi level.", "The resistivity times λ is 34.0 × 10⁻¹⁶ Ω m² in the ab plane and 42.1 along c, with a harmonic mean of 36.3."]}, "run_times": {"this_property": ["r²SCAN single point with band energies, 9 runs (16 atoms, 5×5×5 k-mesh): from 14 s (bands at 20 k-points) to 66 s (bands at 657 k-points) on 16 vCPUs (AMD EPYC), summing to 6.0 min.", "BoltzTraP2, band interpolation and Boltzmann transport, 5 runs (16 atoms, 9 bands): from 2 s (20 irreducible k-points) to 6 s (657 irreducible k-points) on 4 vCPUs (Intel Xeon), summing to 16 s.", "Together these used 96 vCPU-minutes."]}}